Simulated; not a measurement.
{"formula": "Cr2WO6", "space_group": "P4_2/mnm", "property": "Bader charges", "method": {"name": "r²SCAN+U (U = 1 eV on Cr and 3 eV on W), with Bader's analysis of the density", "program": "our DFT code", "known_error": "In our tests on over 100 crystals, our DFT code's and VASP's mean charges of an element differed by 0.01 e in the median, and by about 0.3 e at most, in perchlorates, where our DFT code's match a calculation with all the electrons."}, "notes": ["A Bader charge is not an oxidation state: in a salt it's usually smaller, and in an alloy it also counts how the atoms share the space.", "Our own script averages the atoms' charges, and gives any maximum of the density on a bond between two like atoms of a non-metal or metalloid to those atoms.", "The values leave out spin–orbit coupling.", "The remaining notes are on the crystal's structure and ground state.", "In our tests on oxides, the gap in r²SCAN with a U missed measured ones by 0.5 eV on average, and was about as often too wide as too narrow.", "r²SCAN+U can choose the wrong magnetic order, or give one to a crystal that really has none."], "values": {"mean_charges_e": {"Cr": 1.93, "W": 3.24, "O": -1.18}, "mean_basin_volumes_Å3": {"Cr": 7.7, "W": 8.5, "O": 11.6}}, "structure": {"cell": {"a": 4.587, "c": 8.892}, "sites": [["Cr", "4e", 0, 0, 0.3351], ["W", "2a", 0, 0, 0], ["O", "4f", 0.2989, 0.2989, 0], ["O", "8j", 0.3048, 0.3048, 0.3396]], "relaxed_in": "r²SCAN+U (U = 1 eV on Cr and 3 eV on W)", "starting_structure": "a measured one from the Crystallography Open Database"}, "ground_state": {"method": "r²SCAN+U", "program": "our DFT code", "energy_above_hull_meV_per_atom": 0, "magnetic_order": "antiferromagnetic"}, "run_times": {"this_property": ["Our DFT code, r²SCAN+U single point with Bader charges (18 atoms, 192 k-points, spin-polarised): 34 s on 4 vCPUs (AMD EPYC)."]}}